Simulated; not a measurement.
{"formula": "Yb2Ti2O7", "space_group": "Fd-3m", "property": "relaxed structure and ground state", "method": {"name": "SCAN", "program": "VASP 6.6.1", "in_general": "The crystal is relaxed with density functional theory in VASP, a plane-wave PAW code, using SCAN, a meta-GGA functional, with spin. DFT starts from a learned potential's guess (PET-MAD or PET-OMat) where that lies near the starting structure, and from the starting structure too where the guess goes far. A few collinear magnetic orders are tried wherever a moment survives, and the relaxation keeps the starting symmetry unless such an order lowers it. All this is at 0 K, for perfectly ordered crystals, without zero-point energy, spin–orbit coupling, a Hubbard U or long-range dispersion forces. VASP gives the energies, forces and stresses, and our own optimiser moves the atoms and the cell, with the stress corrected for the finite cutoff."}, "notes": ["Yb's 4f electrons are in the valence. Functionals often place such levels poorly, and we haven't tested SCAN on them."], "values": {"volume_Å3_per_atom": 11.34, "density_g_per_cm3": 7.37, "formation_energy_eV_per_atom": -3.463, "band_gap_eV": 0.75, "least_direct_gap_eV": 0.75, "magnetic_order": "ferromagnetic", "net_spin_moment_μB_per_formula_unit": 2.0, "largest_atomic_spin_moment_μB": 0.89}, "structure": {"origin_choice": 2, "cell": {"a": 9.994}, "sites": [["Yb", "16c", 0, 0, 0], ["Ti", "16d", 0.5, 0.5, 0.5], ["O", "8a", 0.125, 0.125, 0.125], ["O", "48f", 0.4186, 0.125, 0.125]], "relaxed_in": "SCAN", "starting_structure": "a measured one from the Crystallography Open Database", "before_relaxation": {"space_group": "Fd-3m", "origin_choice": 2, "cell": {"a": 10.034}, "sites": [["Yb", "16c", 0, 0, 0], ["Ti", "16d", 0.5, 0.5, 0.5], ["O", "8a", 0.125, 0.125, 0.125], ["O", "48f", 0.419, 0.125, 0.125]]}}, "measured": ["Measured at 293 K: a = 10.034 Å (Uno et al., Journal of the Ceramic Society of Japan 126, 341, 2018; COD 1549366). The relaxed volume is 1.2% smaller. In the measured cell, the relaxed fractional coordinates put every atom within 0.01 Å of its measured place."], "notes_on_the_results": {"notes": ["Relaxed Yb₂Ti₂O₇: space group Fd-3m, 22 atoms in the primitive cell, 11.34 Å³ per atom, 7.37 g/cm³", "Neighbours: Yb has 8 O (2 at 2.16 and 6 at 2.44 Å, the nearest two 180° apart). Ti has 6 O at 1.94 Å [TiO₆ octahedron, angles 83 to 97°]. O1 has 4 Yb at 2.16 Å. O2 has 2 Ti at 1.94 Å (131° apart) and 2 Yb at 2.44 Å. The shortest Yb–Yb distance is 3.53 Å, Yb–Ti 3.53 Å and Ti–Ti 3.53 Å.", "Formation energy: −3.463 eV per atom, from fcc Yb (space group Fm-3m), ω-Ti (space group P6/mmm, ferrimagnetic in SCAN, unlike the real metal; SCAN puts this form 27 meV per atom lower than hcp Ti) and O₂ molecules.", "Magnetism: ferromagnetic, with a net moment of 2.00 μB per formula unit (μ₀M = 0.187 T). The moments within atomic spheres, whose radii are about 0.4 of each atom's shortest bond and so grow with it, are Yb 0.89, O1 0.06 μB.", "This is the lowest state found from six collinear starts. On the structure relaxed from parallel spins, rougher runs with fewer k-points give the states these energies in meV per Yb, by the share of Yb–Yb pairs that are opposed: parallel, 0; 2/3 at 3.53 Å and 2/3 at 6.12 Å, +1.5; 1/4 at 3.53 Å and half at 6.12 Å, +2.1; 1/3 at 3.53 Å and 2/3 at 6.12 Å, +4.9. With the full k-points, and relaxed only where that promised a gain, the best other state lies 1.4 meV per Yb higher. The list leaves out further states, from +5.5 up.", "Band gap (SCAN): 0.75 eV, direct, at Γ. Both edges belong to the minority spin."]}, "run_times": {"this_calculation": ["VASP, SCAN single point, 6 runs (22 atoms): from 12 min (4×4×4 k-mesh, light settings) to 53 min (128 k-points, spin-polarised) on 4 vCPUs, summing to 3.1 h.", "VASP, SCAN single point, 4 runs (spin-polarised): from 24 min (22 atoms, 5×5×5 k-mesh) to 5.7 h (44 atoms, 32 k-points, light settings) on 16 vCPUs (AMD EPYC), summing to 15 h.", "The learned potential PET-OMat, finite-difference Hessian to precondition DFT's relaxation (22 atoms): 10 s on 4 vCPUs (AMD EPYC).", "VASP, SCAN relaxation (22 atoms, 4×4×4 k-mesh, spin-polarised, 5 steps): 66 min on 16 vCPUs (AMD EPYC).", "VASP, SCAN single point with band energies (22 atoms, 5×5×5 k-mesh, bands at 31 k-points, spin-polarised): 16 min on 16 vCPUs (AMD EPYC).", "Together these used 276 vCPU-hours."]}}